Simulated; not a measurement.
{"formula": "Sr2CaMg3", "space_group": "P4/mmm", "property": "optical response and colour of a metal", "method": {"name": "r²SCAN", "program": "dft", "known_error": "In our tests on 21 metals, its reflectance near 633 nm missed the measured one by 4 percentage points in the median, but by 19 to 28 in copper, TiN and AuAl₂, and in an earlier test by 38 in VN."}, "notes": ["The spectrum is that of independent particles, without local fields or spin–orbit coupling. The free electrons' damping isn't calculated, but taken as 0.1 eV. The transitions between bands are smeared by 0.1 eV, and their lifetimes, which would smooth peaks and dips, are left out.", "A reflectance is a flat surface's at normal incidence, and the colour is that of its mirror reflection in daylight. They and ε are means over polarisations. The film is free-standing and has that mean ε, and the sunlight is AM1.5G. The sphere is far smaller than the wavelength, and a value for a range is a mean over photon energy. The dip is the lowest clear local minimum from 390 to 750 nm, and its place is only rough.", "The lowest plasmon is taken as the first energy at which ε₁ rises through zero with an ε₂ under 2, or under 5 if that zero is sharp. The strongest peak of energy loss can lie far higher. Over 8 eV ε₁ often grazes zero, so the plasmon can be many eV wide, and another zero could have counted. Its energy hasn't been tested against measurement."], "values": {"unscreened_plasma_energy_of_free_electrons_eV": 4.82, "least_unscreened_plasma_energy_over_polarisations_eV": 4.7, "polarisation_of_plasmon_and_onset": "none, as they are those of the mean ε", "lowest_plasmon_eV": 9.28, "interband_onset_eV": null, "reflectance_percent": {"450 nm": 57, "550 nm": 62, "633 nm": 55, "650 nm": 54}, "permittivity_at_633_nm": {"ε1": -4.8, "ε2": 11}, "dip_in_reflectance": {"wavelength_nm": 680, "reflectance_percent": 54}, "interband_ε2": {"0.5 eV": 36, "0.75 eV": 14, "1 eV": 12, "1.25 eV": 8.8, "1.5 eV": 8.5, "2 eV": 11, "3 eV": 4.6, "5 eV": 1.6}, "plasmonic_quality_−ε1/ε2_at_633_nm": 0.42, "colour_CIELAB": {"L*": 82, "a*": -6, "b*": 2, "C*": 7}, "sunlight_absorbed_by_an_opaque_piece_percent": 33, "daylight_through_a_10_nm_film_percent": 38, "width_of_hyperbolic_range_eV": 0.0, "absorption_of_a_small_sphere_in_water_um2_per_um3": {"400 to 700 nm": 36, "700 to 1350 nm": 9.4}, "mean_interband_ε2_from_800_to_2500_nm": 13}, "structure": {"cell": {"a": 4.117, "c": 12.418}, "sites": [["Sr", "2g", 0, 0, 0.3266], ["Ca", "1a", 0, 0, 0], ["Mg", "1d", 0.5, 0.5, 0.5], ["Mg", "2h", 0.5, 0.5, 0.1484]], "relaxed_in": "r²SCAN", "starting_structure": "a calculated one from the Alexandria database"}, "ground_state": {"method": "r²SCAN", "program": "dft", "energy_above_hull_meV_per_atom": 38, "magnetic_order": "none"}, "notes_on_the_results": {"notes": ["The free electrons' plasma energy is 4.82 eV (4.9 across c and 4.7 along c). With the transitions between bands, the lowest plasmon lies at 9.28 eV, where the mean ε₁ rises through zero and ε₂, with the free electrons' part, is 0.23.", "Up to 8 eV, the mean ε₂ of the transitions between bands has a local peak of 11 at 2.0 eV. It is already over 1 at 0.3 eV, the lowest energy that is looked at, so no onset is given. A clear window, in which it stays under 1 just above the plasmon, is looked for only where the plasmon lies under 5 eV.", "Between 0.5 and 5 eV, a small sphere of it in water absorbs with its most prominent peak at 4.24 eV, where its cross-section for each volume is 201 μm² per μm³ and ε is −2.9 + 2.0i. The sphere's plasmon needs ε₁ near −3.5 and a small ε₂."]}, "run_times": {"this_property": ["r²SCAN single point with independent-particle optics (6 atoms, 288 k-points, 105 bands, k·p interpolation between the k-points): 63 s on 4 vCPUs (AMD EPYC)."]}}